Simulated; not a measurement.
{"formula": "Al2W3O12", "space_group": "Pbcn", "property": "the electronic and static permittivities, Born charges and optical vibrations at Γ", "method": {"name": "the dielectric response, starting from the crystal as relaxed in HSE06+D3", "program": "our DFT code", "run_in": "HSE06+D3", "as_run": ["Our DFT code calculated the response to a field and the vibrations at Γ by perturbation theory in HSE06+D3, for the relaxed crystal. The force constants come from a coarser k-mesh than usual, and are corrected by the change that r²SCAN shows between the two."], "by_quantity": ["birefringence: HSE06+D3, of the electrons alone, at long wavelengths; in size", "refractive index: HSE06+D3, of the electrons alone, at long wavelengths"], "in_general": "Perturbation theory gives the electronic permittivity and, except in most magnets, the Born charges. Where it can't take the ground state's functional, another stands in. Harmonic vibrations give the ions' part. Against measurements, r²SCAN's electronic permittivity was typically 5% off (HSE06's 2%), at worst 31% high or 66% low, and the top frequency 3%. Across 120 crystals, r²SCAN's static permittivity was typically 4% off below 20, and 21% above. Our DFT code gives the electrons' response and force constants. A repeat uses VASP. Our own scripts take slopes where runs give only forces or Berry phases, impose symmetry and sum rules, find the modes, and apply Gonze and Lee's formulas."}, "notes": ["Our DFT code calculated the response to a field and the vibrations at Γ by perturbation theory in HSE06+D3, for the relaxed crystal. The force constants come from a coarser k-mesh than usual, and are corrected by the change that r²SCAN shows between the two."], "caution": "Some of these results are doubtful; see the notes after them.", "structure": {"cell": {"a": 12.472, "b": 9.019, "c": 9.097}, "sites": [["Al", "8d", 0.1203, 0.2503, 0.0358], ["W", "4c", 0, 0.5241, 0.25], ["W", "8d", 0.1451, 0.1009, 0.3793], ["O", "8d", 0.0199, 0.1789, 0.4232], ["O", "8d", 0.0624, 0.3656, 0.8843], ["O", "8d", 0.0978, 0.4096, 0.1682], ["O", "8d", 0.1401, 0.0925, 0.9054], ["O", "8d", 0.1734, 0.1352, 0.1924], ["O", "8d", 0.2433, 0.18, 0.4937]], "relaxed_in": "HSE06+D3", "starting_structure": "a calculated one from the Materials Project"}, "values": {"electronic_permittivity": 2.8, "static_permittivity": 5.8, "refractive_index": 1.673, "birefringence": 0.019, "lowest_optical_vibration_at_Γ_in_cm⁻¹": 17, "highest_vibration_at_Γ_without_the_longitudinal_shift_in_cm⁻¹": 1091, "highest_vibration_at_Γ_with_the_longitudinal_shift_in_cm⁻¹": 1091}, "notes_on_the_results": {"notes": ["Electronic permittivity ε∞, with the ions held: 2.76 along a, 2.82 along b and 2.81 along c, with a mean of 2.80. Well below the gap and above the vibrations, the mean gives a refractive index of 1.673, and the birefringence is 0.019.", "Born charges in e, as means over directions, with their range over an element's sites: Al +4.22, W +3.91 to +4.01, O −1.80 to −1.63.", "Static permittivity, with the ions free and the cell held: 5.57 along a, 5.96 along b and 5.93 along c, with a mean of 5.82. Of the 3.02 that the ions add to the mean, 0.41 comes from the vibration at 443 cm⁻¹ (kinetic energy 68% Al and 29% O), 0.36 from that at 444 cm⁻¹ (67% Al and 29% O) and 0.25 from that at 440 cm⁻¹ (64% Al and 31% O). The lowest vibration that adds 0.1 or more is at 359 cm⁻¹ (89% O and 10% Al), and adds 0.11. The polar vibrations' mean frequency, weighted by what each adds and taken over inverse squares, is 406 cm⁻¹. That leaves out those under 132 cm⁻¹, which together add only 0.10.", "Optical vibrations at Γ, without the longitudinal shift, run from 17 to 1091 cm⁻¹, and number 201. The lowest one's kinetic energy is 86% O and 14% W, and the highest one's 100% O. With the field that a long polar wave brings, the highest frequency in any direction is 1091 cm⁻¹.", "The lowest frequency is too near zero to tell whether the crystal would distort, since for such a vibration a real one under 20 cm⁻¹ can't be told from an imaginary one."], "on_the_method": {"caveats": ["The lowest frequency is too near zero to tell whether the crystal would distort, since for such a vibration a real one under 20 cm⁻¹ can't be told from an imaginary one.", "D3's coefficients change steeply with this crystal's size, which may have given it a false cell, energy, modulus or magnetic order."]}}, "run_times": {"this_calculation": ["Our DFT code, HSE06+D3 DFPT Γ-point phonons with their ground state (68 atoms, 4 k-points): 28 min on 32 vCPUs (AMD EPYC).", "Our DFT code, r²SCAN DFPT Γ-point phonons with their ground state, 2 runs (68 atoms): 3.2 min (4 k-points) and 9.8 min (12 k-points) on 16 vCPUs (Intel Xeon).", "Our DFT code, HSE06 single point (68 atoms, 4 k-points): 81 s on 16 vCPUs (AMD EPYC).", "Our DFT code, HSE06 DFPT permittivity and Born charges with their ground state (68 atoms, 4 k-points): 16 min on 32 vCPUs (AMD EPYC).", "Together these used 27 vCPU-hours."]}}